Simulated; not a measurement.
{"formula": "CaMg2WN4", "space_group": "Pmn2_1", "property": "second-order optical susceptibility", "method": {"name": "r²SCAN perturbation theory to third order, for the electrons at low frequency with the ions held", "program": "The DFT code, with our own scripts for the figures over directions", "known_error": "In our tests on 17 crystals with gaps over 1.5 eV in r²SCAN, a main entry was typically 15% from the one measured with infrared light and at worst 3 times it, in NaNO₂, and small entries were far rougher."}, "notes": ["The response has local fields but no excitons, and keeps r²SCAN's own gap, which is about 3.8 eV on its k-mesh, though a mesh can miss the band edges.", "d is half of χ⁽²⁾, in Voigt's notation with x, y and z along a, b and c. Symmetry, and Kleinman's at low frequency, gives the entries that aren't listed, and all change sign in the inverted crystal.", "A powder's d is Kurtz and Perry's root mean square over orientations, which ignores phase matching. The largest d is a size, without its sign.", "The values leave out spin–orbit coupling.", "The remaining notes are on the crystal's structure and ground state.", "The gap in r²SCAN is typically 20 to 30% too narrow, by our tests."], "structure": {"cell": {"a": 7.197, "b": 5.845, "c": 5.335}, "sites": [["Ca", "2a", 0, 0.1694, 0], ["Mg", "4b", 0.2469, 0.3308, 0.4832], ["W", "2a", 0, 0.8134, 0.474], ["N", "2a", 0, 0.1323, 0.5401], ["N", "2a", 0, 0.7845, 0.1272], ["N", "4b", 0.2122, 0.6686, 0.5949]], "relaxed_in": "r²SCAN", "starting_structure": "a calculated one from the Alexandria database"}, "values": {"powder_d_pm_per_V": 3.61, "largest_d_with_pump_and_harmonic_polarised_alike_pm_per_V": 4.86, "light_polarised_for_that_d": "at θ = 58° from z and φ = 0° from x", "d_pm_per_V": {"d31": 4.64, "d33": -2.97, "d32": 2.91}, "refractive_indices_for_light_polarised": {"along a": 2.163, "along b": 2.123, "along c": 2.178}, "miller_ratio_pm_per_V": 0.075}, "ground_state": {"method": "r²SCAN", "program": "dft", "energy_above_hull_meV_per_atom": 1, "magnetic_order": "none"}, "notes_on_the_results": {"notes": ["Miller's ratio is the powder's d over the cube of the mean linear susceptibility. The run bounds its own numerical error at 0.01 pm/V in an entry of d."]}, "run_times": {"this_property": ["r²SCAN DFPT Raman tensors and χ⁽²⁾ with their ground state (16 atoms, 3×3×3 k-mesh, 48-point k-mesh for the density and further k-points of its own for the field's response): 54 s on 16 vCPUs (AMD EPYC)."]}}